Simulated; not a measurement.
{"formula": "AuGeTe2", "space_group": "Pmm2", "property": "optical response and colour of a metal", "method": {"name": "r²SCAN+rVV10", "program": "dft", "known_error": "In our tests on 21 metals, its reflectance near 633 nm missed the measured one by 4 percentage points in the median, but by 19 to 28 in copper, TiN and AuAl₂, and in an earlier test by 38 in VN."}, "notes": ["The spectrum is that of independent particles, without local fields or spin–orbit coupling. The free electrons' damping isn't calculated, but taken as 0.1 eV. The transitions between bands are smeared by 0.1 eV, and their lifetimes, which would smooth peaks and dips, are left out.", "A reflectance is a flat surface's at normal incidence, and the colour is that of its mirror reflection in daylight. They and ε are means over polarisations. The film is free-standing and has that mean ε, and the sunlight is AM1.5G. The sphere is far smaller than the wavelength, and a value for a range is a mean over photon energy.", "r²SCAN+rVV10 puts the filled d bands of Au too high, so any transitions from them begin too low, in a true metal by some tenths of an eV.", "The lowest plasmon is taken as the first energy at which ε₁ rises through zero with an ε₂ under 2, or under 5 if that zero is sharp. The strongest peak of energy loss can lie far higher. Over 8 eV ε₁ often grazes zero, so the plasmon can be many eV wide, and another zero could have counted. Its energy hasn't been tested against measurement."], "values": {"unscreened_plasma_energy_of_free_electrons_eV": 6.15, "least_unscreened_plasma_energy_over_polarisations_eV": 5.77, "polarisation_of_plasmon_and_onset": "along b", "lowest_plasmon_eV": 16.05, "interband_onset_eV": null, "reflectance_percent": {"450 nm": 73, "550 nm": 74, "633 nm": 74, "650 nm": 73}, "permittivity_at_633_nm": {"ε1": -21, "ε2": 35}, "interband_ε2": {"0.5 eV": 64, "0.75 eV": 55, "1 eV": 58, "1.25 eV": 53, "1.5 eV": 42, "2 eV": 32, "3 eV": 12, "5 eV": 3.4}, "plasmonic_quality_−ε1/ε2_at_633_nm": 0.6, "colour_CIELAB": {"L*": 89, "a*": 1, "b*": 1, "C*": 1}, "sunlight_absorbed_by_an_opaque_piece_percent": 27, "daylight_through_a_10_nm_film_percent": 14, "width_of_hyperbolic_range_eV": 0.0, "absorption_of_a_small_sphere_in_water_um2_per_um3": {"400 to 700 nm": 9.4, "700 to 1350 nm": 2.8}, "mean_interband_ε2_from_800_to_2500_nm": 54}, "structure": {"cell": {"a": 4.099, "b": 5.783, "c": 4.133}, "sites": [["Au", "1a", 0, 0, 0], ["Ge", "1d", 0.5, 0.5, 0.4767], ["Te", "1b", 0, 0.5, 0.0135], ["Te", "1c", 0.5, 0, 0.5019]], "relaxed_in": "r²SCAN+rVV10", "starting_structure": "a calculated one from the Alexandria database"}, "ground_state": {"method": "r²SCAN+rVV10", "program": "dft", "energy_above_hull_meV_per_atom": 61, "magnetic_order": "none"}, "notes_on_the_results": {"notes": ["The free electrons' plasma energy is 6.15 eV (5.9 along a, 6.8 along b and 5.8 along c). The plasmon is given for light polarised along b, where the crystal conducts best. With the transitions between bands, the lowest plasmon lies at 16.05 eV, where that polarisation's ε₁ rises through zero and ε₂, with the free electrons' part, is 0.58.", "For light polarised along b, the ε₂ of the transitions between bands is already over 1 at 0.3 eV, the lowest energy that is looked at, so no onset is given. A clear window, in which it stays under 1 just above the plasmon, is looked for only where the plasmon lies under 5 eV.", "The absorption of a small sphere of it in water has no strong, clear peak between 0.5 and 5 eV, but rises to 158 μm² per μm³ by 5 eV. The sphere's plasmon needs ε₁ near −3.5 and a small ε₂.", "From 0.82 eV to 1.05 eV, ε₁ is negative for one polarisation and positive for another. But to count as hyperbolic it has to be larger in size than ε₂ in both, and no such range is 0.05 eV wide. Within that stretch it comes nearest at 0.92 eV, where ε is −4.4 + 72i along a, −43 + 49i along b and 4.3 + 63i along c."]}, "run_times": {"this_property": ["r²SCAN+rVV10 single point with independent-particle optics (4 atoms, 640 k-points, 320-point k-mesh for the optics, 62 bands, k·p interpolation between the k-points): 53 s on 4 vCPUs (AMD EPYC)."]}}